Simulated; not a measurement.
{"formula": "Ba2InHfO6", "space_group": "Fm-3m", "property": "orbital make-up of the electronic states", "method": {"name": "r²SCAN, with Löwdin's projections of the states", "program": "our DFT code", "known_error": "In our tests on 61 crystals, our DFT code and VASP agreed within 0.05 eV on a centre and 1 point on a share nine times in ten, but another choice of orbitals often changes a share by 10 to 60% of itself, and typically moves a centre by 0.1 eV, or by 0.3 for an early metal's d and 0.7 for a metal's p."}, "notes": ["Our DFT code projects the states on free atoms' orbitals, made orthogonal by Löwdin's method, and our own script averages over energy, so counts and shares are approximate.", "A shell's centre is the mean energy of the middle 80% of its filled states, over all its element's atoms, and its marks are the means around their 10% and 90% points. Its count includes its share of the bonds, so a formally empty shell has one too.", "What a shell has below the lowest energy that is counted, as in the 2s bands of N, O and F, is left out, so its count can be short.", "Energies are from the Fermi level, and states are counted down to −12 eV, or −17 for Ba 5p and In 5s. A shell may have gaps between its marks, so its centre is a mean and needn't be a level. Weight in a distant band can pull a mark far out, and the centre too.", "Densities of states are of both spins, and are converged to about 5%, except beside narrow peaks and in dips. Those at the Fermi level are averaged over about 0.1 eV, so beside a steep edge they take in its tail.", "The rest of the states lies in shells that aren't named, such as most elements' outer s, or in no orbital, as between the atoms. Most metals' empty p shells aren't projected on, so their neighbours' counts and shares take in part of that weight.", "The empty d shell of Ba is projected on for the shares, and not for the counts.", "The d shell of Ba is wide enough to take in part of the neighbours' states, so its weight at the Fermi level can be too high.", "These states are calculated without spin–orbit coupling, which would split Ba 5p, Hf 5d and In 5p.", "The remaining notes are on the crystal's structure and ground state.", "r²SCAN can give a metal moments that are too large, or that the real one lacks, and can choose the wrong order."], "caution": "The crystal's structure or ground state is in some doubt; see the notes after the results.", "structure": {"cell": {"a": 8.423}, "sites": [["Ba", "8c", 0.25, 0.25, 0.25], ["In", "4a", 0, 0, 0], ["Hf", "4b", 0.5, 0.5, 0.5], ["O", "24e", 0.2547, 0, 0]], "relaxed_in": "r²SCAN", "starting_structure": "a calculated one from the Alexandria database"}, "values": {"filled_shells": {"Ba 5p": {"electrons_per_atom": 5.9, "centre_eV": -10.5, "lower_mark_eV": -10.7, "upper_mark_eV": -9.8}, "In 5s": {"electrons_per_atom": 0.5, "centre_eV": -4.92, "lower_mark_eV": -6.1, "upper_mark_eV": -3.9}, "In 5p": {"electrons_per_atom": 0.7, "centre_eV": -3.01, "lower_mark_eV": -6.2, "upper_mark_eV": -1.3}, "Hf 5d": {"electrons_per_atom": 1.9, "centre_eV": -2.56, "lower_mark_eV": -5.3, "upper_mark_eV": -1.6}, "O 2p": {"electrons_per_atom": 5.1, "centre_eV": -1.54, "lower_mark_eV": -3.6, "upper_mark_eV": -0.4}}, "states_at_the_fermi_level_per_eV_per_atom": 0.55, "mean_states_per_eV_per_atom_in_ranges_from_the_fermi_level": {"−1.5 to 0 eV": 1.21, "−0.3 to 0 eV": 0.82, "0 to 0.3 eV": 0.34, "0 to 1.5 eV": 0.067}, "shares_at_the_fermi_level_percent": {"O 2p": 95, "Ba 5d": 1, "the rest": 3}, "states_at_the_fermi_level_per_eV_per_atom_of_its_element": {"Ba 5d": 0.034, "In 5s": 0.001, "In 5p": 0.016, "Hf 5d": 0.017, "O 2p": 0.88}}, "ground_state": {"method": "r²SCAN", "program": "our DFT code", "energy_above_hull_meV_per_atom": 67, "magnetic_order": "ferromagnetic"}, "notes_on_the_results": {"notes": ["Within 1.5 eV of the Fermi level the density of states, per eV and atom and averaged over about 0.1 eV, is highest (1.48) at −1.20 eV. It stays above half of that from −1.63 to −0.12 eV, which reaches beyond those 1.5 eV. Within 1.5 eV of the Fermi level it is lowest (0.000) at the upper end of that range.", "The remaining notes are on the crystal's structure and ground state.", "The crystal's carriers and moments are those of holes in its anions' p bands. A functional without exact exchange spreads such holes too far, and so can a hybrid on the same symmetric structure. A real crystal would probably trap them, on single anions or in bonds between two, and not be a magnetic metal."]}, "run_times": {"this_property": ["Our DFT code, r²SCAN single point with density of states, 2 runs (10 atoms, 7×7×7 k-mesh, 14×14×14 k-mesh for the density of states, spin-polarised): 13 to 22 s each on 16 vCPUs.", "Of these, the runs added for the analysis of the shells (methods run: r²SCAN) used 3.5 vCPU-minutes.", "Of these, the runs added for the analysis of the Fermi level (methods run: r²SCAN) used 5.9 vCPU-minutes.", "A calculation may also rest on runs that weren't added for it."]}}